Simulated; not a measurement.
{"property": "how strain changes a point defect's energies", "host": "fluorite-type CoSi2", "formula": "CoSi2", "defect": "Rh on a site of Co", "symbol": "Rh_Co", "method": "Plane-wave PAW DFT, in a supercell of 96 sites with 6×6×6 k-points, Methfessel–Paxton smearing of 0.2 eV and the defect's own symmetry, at 0 K and without vibrations, dispersion or spin–orbit coupling. It started on that site and was rattled and relaxed, and no other site was searched. PBEsol relaxed the atoms to 0.005 eV/Å without strain, and to 0.01 at each strain of the series. r²SCAN and RPBE each moved the atoms again, without strain. Each method has its own lattice and elastic constants, and its cutoff's middle is 390 eV in PBEsol, 570 eV in r²SCAN and 390 eV in RPBE. Each relaxed cell was searched for lower electronic states of that symmetry. A strained one starts from the unstrained structure and magnetic order, so another form may come lower under strain. Dipoles come from the stress less the perfect supercell's, averaged over the defect's own symmetry.", "known_error": "On about 4×4×4 k-points the main method (PBEsol, or RPBE in Fe, Co and Ni) missed 63 measured volumes of solutes and vacancies in elemental metals by just over 25% of their mean size on average, with every clear sign right, which narrowly fails a mark that was set beforehand. It was worst in iron and for both vacancies that were checked, whose contractions came out about twice the measured ones. No compound was checked. The series' departures from straight lines depend on the k-mesh, and are unsure.", "definitions": "Strain and stress are positive in tension. The conventional cell's a lies along x and its b in the plane of x and y, and tensors are listed as xx, yy, zz, yz, xz and xy. The elastic dipole is minus the formation energy's slope in the strain, with the atoms' chemical potentials fixed. The relaxation volume is that energy's slope in the pressure, where 1 Å³ is 6.24 meV/GPa. It's the crystal's change of volume at a fixed number of sites. An atom's listed neighbours are only its nearest, and may leave out bonds that are over about a tenth longer. Under biaxial strain the crystal is a film on the named plane with a free face, and under uniaxial stress a bar along the named direction with free sides, both by linear elasticity.", "notes": [], "host_crystal": {"space_group": "Fm-3m", "a_b_c_Å": {"PBEsol": [5.312, 5.312, 5.312], "r²SCAN": [5.315, 5.315, 5.315], "RPBE": [5.391, 5.391, 5.391]}, "volume_per_atom_Å3": {"PBEsol": 12.49, "r²SCAN": 12.51, "RPBE": 13.05}, "bulk_modulus_GPa": {"PBEsol": 194, "r²SCAN": 197, "RPBE": 171}, "elastic_constants_in_PBEsol_GPa": {"C11": 263, "C12": 160, "C44": 96}}, "structure_in_PBEsol": {"point_group_within_0.04_Å": "m-3m", "in_words": "One Rh has 8 Si at 2.41 Å, and lies on a site of Co, which in the perfect crystal has 8 neighbours at a mean 2.30 Å.", "nearest_atoms_Å": ["Rh 0.00 0.00 0.00", "Si 1.39 1.39 1.39", "Si -1.39 -1.39 -1.39", "Si 1.39 1.39 -1.39", "Si 1.39 -1.39 1.39", "Si -1.39 1.39 -1.39", "Si 1.39 -1.39 -1.39", "Si -1.39 -1.39 1.39", "Si -1.39 1.39 1.39"]}, "Bader_charges_and_volumes_in_PBEsol": "Rh -1.70 e and 19.3 Å³; the perfect host's Co -1.17 e and 13.5 Å³; the perfect host's Si +0.58 e and 12.0 Å³", "elastic_dipole_eV": {"PBEsol": [8.2, 8.2, 8.2, 0.0, 0.0, 0.0], "r²SCAN": [8.5, 8.5, 8.5, 0.0, 0.0, 0.0], "RPBE": [7.3, 7.3, 7.3, 0.0, 0.0, 0.0]}, "relaxation_volume_Å3": {"PBEsol": 6.7, "r²SCAN": 6.9, "RPBE": 6.9}, "slopes_of_the_formation_energy": {"meV_per_%_of_biaxial_strain": {"(0 0 1)": {"PBEsol": -64, "r²SCAN": -67, "RPBE": -55}}, "meV_per_%_of_strain_under_uniaxial_stress": {"[1 0 0]": {"PBEsol": -20, "r²SCAN": -21, "RPBE": -17}}}, "agreement_of_the_methods": "Each of the defect's volumes and slopes has 3 methods. Of the 3 that aren't close to zero, they agree on every sign, and their range is a median 19% of the largest size.", "series_in_PBEsol": {"hydrostatic_pressure": {"volume_change_%": [-1.5, 0.0, 1.5], "pressure_GPa": [3.02, 0.0, -2.81], "defect": {"change_in_formation_energy_meV": [126, 0, -119], "mean_distance_from_Rh_to_its_8_nearest_Si_Å": [2.397, 2.409, 2.421]}}, "biaxial_strain_on_(0 0 1)": {"strain_%": [-2.0, -1.0, 0.0, 1.0, 2.0], "stress_GPa": [-4.57, -2.27, 0.0, 2.28, 4.63], "volume_change_per_unit_strain": 0.78, "defect": {"change_in_formation_energy_meV": [110, 59, 0, -68, -142], "mean_distance_from_Rh_to_its_8_nearest_Si_Å": [2.4, 2.404, 2.409, 2.416, 2.424]}}, "uniaxial_stress_along_[1 0 0]": {"strain_%": [-1.0, 0.0, 1.0], "stress_GPa": [-1.47, 0.0, 1.36], "volume_change_per_unit_strain": 0.24, "defect": {"change_in_formation_energy_meV": [18, 0, -22], "mean_distance_from_Rh_to_its_8_nearest_Si_Å": [2.407, 2.409, 2.411]}}}, "run_times": ["PBEsol relaxation, in the DFT code (96 atoms): 44 s on 16 vCPUs (AMD EPYC).", "PBEsol relaxation and search for lower states of the perfect supercell, in the DFT code (96 atoms): 55 s on 16 vCPUs (AMD EPYC).", "PBEsol relaxation and search for lower states, in the DFT code (96 atoms): 110 s on 16 vCPUs (AMD EPYC).", "PBEsol relaxations and searches for lower states under strain of the perfect supercell, in the DFT code, 3 runs (96 atoms): 101 to 382 s each on 16 vCPUs (AMD EPYC).", "PBEsol relaxations and searches for lower states under strain, in the DFT code, 3 runs (96 atoms): 234 to 719 s each on 16 vCPUs (AMD EPYC, Intel Xeon).", "r²SCAN relaxation and search for lower states of the perfect supercell, in the DFT code (96 atoms): 144 s on 16 vCPUs (AMD EPYC).", "r²SCAN relaxation and search for lower states, in the DFT code (96 atoms): 391 s on 16 vCPUs (AMD EPYC).", "RPBE relaxation and search for lower states of the perfect supercell, in the DFT code (96 atoms): 84 s on 16 vCPUs (AMD EPYC).", "RPBE relaxation and search for lower states, in the DFT code (96 atoms): 174 s on 16 vCPUs (Intel Xeon)."]}